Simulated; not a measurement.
{"formula": "LiTaH4", "space_group": "P4/mmm", "property": "orbital make-up of the electronic states", "method": {"name": "r²SCAN, with Löwdin's projections of the states", "program": "our DFT code", "known_error": "In our tests on 61 crystals, our DFT code and VASP agreed within 0.05 eV on a centre and 1 point on a share nine times in ten, but another choice of orbitals often changes a share by 10 to 60% of itself, and typically moves a centre by 0.1 eV, or by 0.3 for an early metal's d and 0.7 for a metal's p."}, "notes": ["Our DFT code projects the states on free atoms' orbitals, made orthogonal by Löwdin's method, and our own script averages over energy, so counts and shares are approximate.", "A shell's centre is the mean energy of the middle 80% of its filled states, over all its element's atoms, and its marks are the means around their 10% and 90% points. Its count includes its share of the bonds, so a formally empty shell has one too.", "Energies are from the Fermi level, and states are counted down to −12 eV, or −17 for Ta 5d. A shell may have gaps between its marks, so its centre is a mean and needn't be a level. Weight in a distant band can pull a mark far out, and the centre too.", "Densities of states are of both spins, and are converged to about 5%, except beside narrow peaks and in dips. Those at the Fermi level are averaged over about 0.1 eV, so beside a steep edge they take in its tail.", "The rest of the states lies in shells that aren't named, such as most elements' outer s, or in no orbital, as between the atoms. Most metals' empty p shells aren't projected on, so their neighbours' counts and shares take in part of that weight.", "These states are calculated without spin–orbit coupling, which would split Ta 5d."], "values": {"filled_shells": {"Ta 5d": {"electrons_per_atom": 4.1, "centre_eV": -3.44, "lower_mark_eV": -6.8, "upper_mark_eV": -0.7}, "H 1s": {"electrons_per_atom": 1.2, "centre_eV": -5.52, "lower_mark_eV": -8.1, "upper_mark_eV": -2.9}}, "states_at_the_fermi_level_per_eV_per_atom": 0.057, "mean_states_per_eV_per_atom_in_ranges_from_the_fermi_level": {"−1.5 to 0 eV": 0.17, "−0.3 to 0 eV": 0.063, "0 to 0.3 eV": 0.064, "0 to 1.5 eV": 0.13}, "shares_at_the_fermi_level_percent": {"Ta 5d": 78, "H 1s": 17, "the rest": 5}, "states_at_the_fermi_level_per_eV_per_atom_of_its_element": {"Ta 5d": 0.27, "H 1s": 0.014}}, "structure": {"cell": {"a": 2.993, "c": 5.004}, "sites": [["Li", "1a", 0, 0, 0], ["Ta", "1d", 0.5, 0.5, 0.5], ["H", "4i", 0, 0.5, 0.2569]], "relaxed_in": "r²SCAN", "starting_structure": "a calculated one from the Alexandria database"}, "ground_state": {"method": "r²SCAN", "program": "our DFT code", "energy_above_hull_meV_per_atom": 0, "magnetic_order": "none"}, "notes_on_the_results": {"notes": ["Within 1.5 eV of the Fermi level the density of states, per eV and atom and averaged over about 0.1 eV, is highest (0.25) at −1.20 eV. It stays above half of that from −1.73 to −0.33 eV, which reaches beyond those 1.5 eV. Within 1.5 eV of the Fermi level it is lowest (0.052) at −0.05 eV."]}, "run_times": {"this_property": ["Our DFT code, r²SCAN single point with density of states (6 atoms, 1,008 k-points, 6,292-point k-mesh for the density of states): 15 s on 4 vCPUs (Intel Xeon)."]}}